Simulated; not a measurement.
{"formula": "Rb2Nb(IO3)6", "space_group": "R-3", "property": "band gap", "method": {"name": "HSE06, without phonons or spin–orbit coupling", "program": "dft", "known_error": "In our one test on a magnet of a 4d or 5d metal HSE06's gap was about 2 eV wider than the measured one, and in 44 magnetic insulators of 3d metals it missed by 0.7 eV on average."}, "notes": ["Spin–orbit coupling, which is left out, may change this gap.", "An atomic sphere holds only a third to three quarters of a 4d or 5d ion's spin.", "Coordinates of k are in the reciprocal axes of the conventional cell.", "The remaining notes are on the crystal's structure and ground state.", "r²SCAN can choose the wrong magnetic order, or give one to a crystal that really has none."], "caution": "The crystal's structure or ground state is in some doubt; see the notes after the results.", "values": {"band_gap_eV": 1.51, "gap_type": "direct", "valence_top_at": "zone-boundary point k = (0.5, 0.5, 0)", "conduction_bottom_at": "zone-boundary point k = (0.5, 0.5, 0)", "least_direct_gap_eV": 1.51, "band_gap_with_spin_orbit_eV": null, "sizes_of_the_largest_moments_within_atomic_spheres_μB": {"Nb": 0.45}}, "structure": {"cell": {"a": 11.596, "c": 11.504}, "sites": [["Rb", "6c", 0, 0, 0.3323], ["Nb", "3a", 0, 0, 0], ["I", "18f", 0.0154, 0.3949, 0.7778], ["O", "18f", 0.0425, 0.5764, 0.3596], ["O", "18f", 0.0649, 0.5473, 0.1229], ["O", "18f", 0.0421, 0.1542, 0.1089]], "relaxed_in": "r²SCAN", "starting_structure": "a guess, made by putting other elements into another crystal's structure, and relaxing or resizing it with learned potentials"}, "ground_state": {"method": "r²SCAN", "program": "dft", "energy_above_hull_meV_per_atom": 22, "band_gap_eV": 0.44, "band_gap_with_spin_orbit_eV": 0.42, "magnetic_order": "ferromagnetic", "kind_of_order_is_decided_in_this_method": false}, "notes_on_the_results": {"notes": ["Both edges belong to the majority spin.", "The valence bands are as high at the zone-boundary point k = (0.5, 0, 0.5), to within 0.01 eV.", "HSE06 with spin–orbit coupling isn't set up here for magnets. The change that the coupling makes in r²SCAN would leave a gap of 1.49 eV, but what it does to this partly filled shell there needn't hold in HSE06.", "The remaining notes are on the crystal's structure and ground state.", "The magnetic order is undecided, since the lowest states are too close to rank with confidence. The spins lie 7.7 Å or more apart and hardly couple, so they would be paramagnetic at all but the lowest temperatures.", "A distortion to a lower symmetry strains the crystal by up to 0.7% and shifts atoms by up to 0.05 Å, which is averaged out in the structure that is given."]}, "run_times": {"this_property": ["HSE06 single point with band energies (27 atoms, 18 k-points, bands at 8 k-points, spin-polarised): 5.1 min on 16 vCPUs (Intel Xeon)."]}}